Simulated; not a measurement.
{"formula": "CsNaS", "space_group": "P4/nmm", "property": "lattice thermal conductivity", "of": {"temperature_K": 300}, "method": {"name": "the phonons' Boltzmann equation with three-phonon, four-phonon and isotope scattering, and wave-like tunnelling between branches, on forces from r²SCAN+rVV10", "program": "The DFT code, phono3py 4.13 and FourPhonon 1.3, with our own scripts for the force constants", "known_error": "In our test of r²SCAN near 300 K on 44 crystals that are bonded in three dimensions, it lay typically 13% above single crystals' measured values and 50% above polycrystals', and one in ten was off by a factor of 2."}, "notes": ["The conductivity is a mean over directions, for the perfect lattice as it is at 0 K, whether or not that survives to this temperature.", "The force constants were fitted to the forces in 108 randomly displaced supercells, with Born charges found by perturbation theory with r²SCAN.", "The strongest bonds set the cubic forces' share, which says little of a loosely held atom.", "The carriers' medians are weighted by the heat that each mode carries, and that of the free path needn't be the product of the other two. These medians follow whichever modes still carry the heat, so more scattering can raise them.", "Branches are counted from the lowest at each wavevector.", "The phonons' mesh has 2,025 wavevectors, and a listed mode's share of the heat is that of all its equivalent wavevectors together. The modes nearest Γ also stand for the longer waves that the mesh misses, so their shares, and those of the lowest frequencies, depend on the mesh.", "Tunnelling between branches is in the conductivity, and is left out of the shares of the heat and of the medians.", "Wavevectors q are in the reciprocal axes of the conventional cell.", "The remaining notes are on the crystal's structure and ground state.", "The gap in r²SCAN+rVV10 is typically 20 to 30% too narrow, by our tests."], "caution": "The crystal's structure or ground state is in some doubt; see the notes after the results.", "structure": {"origin_choice": 2, "cell": {"a": 4.763, "c": 7.806}, "sites": [["Cs", "2c", 0.25, 0.25, 0.3523], ["Na", "2a", 0.75, 0.25, 0], ["S", "2c", 0.25, 0.25, 0.8078]], "relaxed_in": "r²SCAN+rVV10", "starting_structure": "a measured one from the Crystallography Open Database"}, "values": {"conductivity_W_per_m_K": 1.7, "conductivity_by_axis_W_per_m_K": {"a": 1.9, "b": 1.9, "c": 1.3}, "isotopically_pure_conductivity_W_per_m_K": 1.7, "conductivity_in_100_nm_grains_W_per_m_K": 1.3, "conductivity_by_axis_within_one_100_nm_grain_W_per_m_K": {"a": 1.5, "b": 1.5, "c": 0.92}, "frequency_below_which_heat_is_carried_in_100_nm_grains_cm-1": {"50%": 42, "90%": 166}, "percent_of_heat_by_the_lowest_three_branches_in_100_nm_grains": 61, "lattice_thermal_diffusivity_mm2_per_s": 1.3, "isochoric_heat_capacity_MJ_per_m3_K": 1.35, "heat_carriers": {"median_free_path_nm": 24, "median_speed_km_per_s": 1.7, "median_lifetime_ps": 13, "percent_of_heat_capacity_that_carries_half_the_heat": 1.7}, "frequency_below_which_heat_is_carried_cm-1": {"50%": 36, "90%": 148}, "percent_of_heat_by_frequency_cm-1": {"0 to 20": 19, "20 to 40": 39, "40 to 60": 17, "60 to 80": 3, "80 to 100": 1, "100 to 120": 5, "120 to 140": 5, "140 to 160": 3, "160 to 180": 3, "180 to 200": 2, "over 200": 4}, "percent_of_heat_by_branch": {"1": 24, "2": 19, "3": 27, "4": 2, "5": 3, "6": 1, "7 to 18": 23}, "modes_that_carry_the_most_heat": [{"branch": 3, "at": "q = (1/15, 0, 0)", "equivalent_wavevectors": 4, "frequency_cm-1": 16, "speed_km_per_s": 3.4, "lifetime_ps": 69, "percent_of_heat": 4.2}, {"branch": 3, "at": "q = (0, 0, 1/9)", "equivalent_wavevectors": 2, "frequency_cm-1": 15, "speed_km_per_s": 3.1, "lifetime_ps": 110, "percent_of_heat": 2.8}, {"branch": 3, "at": "q = (1/15, 0, 1/9)", "equivalent_wavevectors": 8, "frequency_cm-1": 22, "speed_km_per_s": 3.3, "lifetime_ps": 28, "percent_of_heat": 2.8}, {"branch": 1, "at": "q = (1/15, 0, 1/9)", "equivalent_wavevectors": 8, "frequency_cm-1": 11, "speed_km_per_s": 1.7, "lifetime_ps": 98, "percent_of_heat": 2.4}, {"branch": 3, "at": "q = (1/15, 1/15, 1/9)", "equivalent_wavevectors": 8, "frequency_cm-1": 28, "speed_km_per_s": 3.2, "lifetime_ps": 22, "percent_of_heat": 1.9}, {"branch": 3, "at": "q = (1/15, 0, 2/9)", "equivalent_wavevectors": 8, "frequency_cm-1": 33, "speed_km_per_s": 3.0, "lifetime_ps": 25, "percent_of_heat": 1.6}, {"branch": 3, "at": "q = (1/15, 1/15, 0)", "equivalent_wavevectors": 4, "frequency_cm-1": 23, "speed_km_per_s": 3.3, "lifetime_ps": 30, "percent_of_heat": 1.5}, {"branch": 3, "at": "q = (2/15, 1/15, 1/9)", "equivalent_wavevectors": 16, "frequency_cm-1": 38, "speed_km_per_s": 2.9, "lifetime_ps": 13, "percent_of_heat": 1.4}], "heat_capacity_weighted_anharmonic_linewidth_percent_of_frequency": 3.1, "cubic_forces_at_classical_thermal_displacements_percent_of_harmonic": 24, "four_phonon_percent_of_heat_carrying_phonons_scattering": 14, "tunnelling_percent_of_conductivity": 5}, "ground_state": {"method": "r²SCAN+rVV10", "program": "dft", "energy_above_hull_meV_per_atom": 0, "magnetic_order": "none"}, "notes_on_the_results": {"notes": ["The conductivity would be 17% higher without four-phonon scattering, and 1% lower in the relaxation-time approximation.", "Our own correction for the longest sound waves, which phono3py's mesh samples poorly, gives 8% of the conductivity.", "The grains' walls are taken to scatter every phonon. The conductivity in grains includes 0.08 W/(m K) of tunnelling, which was calculated again with the walls' scattering added to the modes' widths. The values by axis within one grain include tunnelling.", "Tunnelling isn't calculated again for the mean values without four-phonon scattering and with one isotope of each element, but is held at 0.08 W/(m K).", "By the fitted force constants, the lowest optical mode at Γ is 56 cm⁻¹, moving the atoms mostly perpendicular to c, with 99% of its kinetic energy on Cs; and the lowest mode of the waves that double the cell, at Z, is 31 cm⁻¹, moving the atoms mostly perpendicular to c, with 60% of its kinetic energy on Cs, 23% on S and 17% on Na. Under 40 cm⁻¹ the fit can be off by tens of cm⁻¹, and can hide a weak instability. A mode can be low because its atoms are heavy, so these shares needn't show which atom is held most loosely.", "A separate calculation of its harmonic spectrum, by frozen waves, found no imaginary mode at its own wavevectors.", "The remaining notes are on the crystal's structure and ground state.", "Learned potentials relaxed some other structures of this formula and put them higher, and DFT didn't calculate them, so one may still be lower."]}, "run_times": {"this_property": ["Drawing of randomly displaced supercells: 1 s on 4 vCPUs (Intel Xeon).", "r²SCAN+rVV10 single point, 70 runs: from 5 s (30 atoms, 8 k-points) to 19 s (30 atoms, 3×3×3 k-mesh) on 16 vCPUs (AMD EPYC), summing to 9.3 min.", "r²SCAN+rVV10 single point, 42 runs: from 11 s (18 atoms, 12 k-points) to 21 s (30 atoms, 6 k-points) on 4 vCPUs (AMD EPYC), summing to 11 min.", "r²SCAN DFPT permittivity and Born charges with their ground state (6 atoms, 75 k-points, further k-points of its own for the field's response): 17 s on 4 vCPUs (AMD EPYC).", "phono3py and FourPhonon, phonon Boltzmann transport with three-phonon scattering and randomly sampled four-phonon processes, after a fit of force constants to given forces (6 atoms, 2,025 three-phonon q-points): 3.4 min on 16 vCPUs (Intel Xeon).", "Together these used 4.1 vCPU-hours."]}}